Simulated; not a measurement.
{"formula": "HfZrGe2O8", "space_group": "I-4m2", "property": "refractive index and optical absorption", "method": {"name": "r²SCAN by independent particles, moved to HSE06's gap, without excitons, local fields, phonons or spin–orbit coupling", "program": "dft", "known_error": "In our tests on 54 crystals with direct gaps over 1.2 eV, it missed the refractive index measured below the gap by 3% on average, while Abbe numbers were about a quarter too high, and absorption near the edge was often only half the measured."}, "notes": ["The onsets share the error of HSE06's gap. In our tests on 19 crystals other than halides to which it gave over 6 eV, HSE06 missed the measured gap, mostly an edge of absorption, by 0.65 eV on average, and was usually too narrow.", "The remaining notes are on the crystal's structure and ground state.", "The gap in r²SCAN is typically 20 to 30% too narrow, by our tests."], "values": {"refractive_index_at_long_wavelengths": 1.94, "electronic_permittivity": 3.75, "refractive_index_at_589_nm": 1.97, "refractive_index_at_589_nm_by_polarisation": {"across c": 1.94, "along c": 2.02}, "birefringence_at_long_wavelengths": 0.083, "birefringence_at_589_nm": 0.086, "abbe_number": 48, "onset_of_direct_absorption_at_1_per_μm_eV": 6.49, "onset_above_band_gap_eV": 0.2, "onset_of_direct_absorption_at_10_per_μm_eV": 7.05, "direct_absorption_at_589_nm_per_μm": 0, "efficiency_of_an_ideal_solar_cell_0.5_μm_thick_by_direct_absorption_percent": 0.0}, "structure": {"cell": {"a": 6.692, "c": 6.266}, "sites": [["Hf", "2a", 0, 0, 0], ["Zr", "2c", 0, 0.5, 0.25], ["Ge", "2b", 0, 0, 0.5], ["Ge", "2d", 0, 0.5, 0.75], ["O", "8i", 0.1867, 0, 0.6937], ["O", "8i", 0.3117, 0, 0.0579]], "relaxed_in": "r²SCAN", "starting_structure": "a calculated one from the Alexandria database"}, "ground_state": {"method": "r²SCAN", "program": "dft", "energy_above_hull_meV_per_atom": 21, "magnetic_order": "none"}, "notes_on_the_results": {"notes": ["Every transition is moved up by 1.20 eV, which makes the least direct gap 6.29 eV, as in HSE06. That is also its band gap.", "The transition across r²SCAN's least direct gap, at Γ, is forbidden or nearly so: its Kane energy 2|p|²/m is under 0.01 eV. The first transition at that point whose mean Kane energy is 1 eV or more lies 0.17 eV higher.", "Some polarisation reaches 1 per μm at 6.47 eV, and at 6.58 eV all of them do, a spread of 0.10 eV. By axis, it is first reached at 6.47 eV across c and 6.58 eV along c.", "Up to 13 eV, the mean ε₂, smoothed, has peaks of 5.9 at 8.0 eV and 6.2 at 9.5 eV."]}, "run_times": {"this_property": ["HSE06 single point (12 atoms, 32 k-points): 10 s on 16 vCPUs (AMD EPYC).", "r²SCAN single point with independent-particle optics, 2 runs (12 atoms, 5×5×5 k-mesh): 14 s (1 k-point for the optics, 32 empty bands) and 1.9 min (43 empty bands) on 4 vCPUs (AMD EPYC).", "Together these used 11 vCPU-minutes."]}}